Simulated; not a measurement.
{"material": "amorphous SiO₂/largely crystalline HfO₂ with an oxide layer of 50% Sn and 50% Te", "family": "dipole layers between amorphous silica and largely crystalline hafnia", "design": {"dopant": "Sn", "codopant": "Te", "share": 50}, "added_cations_1e14_per_cm2": {"Sn": 3.63, "Te": 3.63}, "method": "Learned potentials made this structure. NEP89 quenched the two films, and PET-MAD relaxed them, and then, with every mass set to 25 u, melted the middle of the stack at 5000 K, held it at 3200 K for 4.5 ps, cooled it to 1400 K in 9 ps and then to 100 K, and relaxed it. r²SCAN at 500 eV (PAW, Γ point, dipole correction) then relaxed it for up to 12 steps, towards 0.12 eV/Å. Atoms tagged 0 stayed where the potentials put them, and those tagged 2 moved as one body. The undoped stacks' and crystalline oxides' values were calculated beforehand in the DFT code, with the same PAW files. A threshold shift is the vacuum step of a blank, which is the same stack with a layer of HfO₂, less this stack's.", "check_against_measurements": "This method missed its check: for six elements, differences between mean shifts were 0.32 V off, where 0.25 was allowed and predicting no change gives 0.44. That supports a large change's direction, and not its size. The other quantities are unchecked. No measured shift was compared for Sn. No measured shift was compared for Te.", "limits": "There is no silicon channel, gate metal or fixed charge, and the layer was put at the interface by hand. The potentials have no explicit long-range electrostatics. PET-MAD's energies favour large dipoles more than r²SCAN's do, so it probably exaggerates differences between layers. The slab's free faces can set its gap. The melt's height is fixed by an assumed volume for each oxide, which the added thickness mostly repeats.", "note": "This is one small glass. Its step scatters from glass to glass by 0.6 to 1.2 V, depending on the layer, so only the mean of many is a prediction. A state's shares are as the DFT code divides it among the atoms, and another division would give other shares.", "zero_of_the_shifts": "The blank only adds HfO₂ to HfO₂, which should shift nothing, yet its vacuum step lies 0.26 ± 0.05 V from that of the stack with no layer, for an unknown cause. So the zero of these shifts is unsure by about that much, and those from the blank were mostly more negative than the measured ones.", "threshold_shift_of_all_cells_V": {"mean": -0.39, "standard_error": 0.078, "cells": 126, "mean_from_the_stack_with_no_layer": -0.134}, "r2SCAN": {"vacuum_step_hafnia_less_silica_eV": -1.85, "slab_gap_eV": 4.024, "highest_filled_state_shares": {"O": 0.79, "Si": 0.01, "Hf": 0.01, "Te": 0.19, "Sn": 0.01}, "lowest_empty_state_shares": {"O": 0.5, "Si": 0.0, "Hf": 0.28, "Te": 0.03, "Sn": 0.2}, "threshold_shift_V": 0.705, "largest_force_left_eV_per_angstrom": 0.106, "dopants": {"Sn": {"effective_coordination_number": 5.46, "oxygen_bond_angstrom": 2.048, "share_of_its_oxygens_on_Si": 0.17, "share_of_its_oxygens_on_Hf": 0.65}, "Te": {"effective_coordination_number": 3.0, "oxygen_bond_angstrom": 1.889, "share_of_its_oxygens_on_Si": 0.18, "share_of_its_oxygens_on_Hf": 0.36}}, "Si_O_Si_bridges": 44, "oxygens_on_one_Si": 8, "O_O_bonds": 0}, "structure_from_the_learned_potentials": {"cell_angstrom": [10.5, 10.5, 30.0], "elements": "O O O O O O O O O Si O O Si Si O Si Si Si O O O O O O O Si O O O O O Si O O O O O O O O O O Si Si Si O Si O O O Si O O O Si Si O O Si Si Si O Si O Si Si O O Si O Si Si O Hf O O Hf Hf Hf O O Hf Hf O O O O Hf O O O O Hf Hf Hf Hf Hf O O O O Hf Hf O O O Hf O Hf O O O Hf Hf O O Hf O O Hf O Hf O O O Hf Hf O O O O O O Hf O O O O O O O O O O O O O O Te Sn O O O O O O O O Te Sn O Te O Sn O Te Sn O", "tags": "011011101101010001010010001001110010000111001101111111010001000001001111211122121221111211221111112221122222122211212222221212211111221222121111111111111111111111111111", "positions_angstrom": [[2.528, 2.356, 7.913], [2.47, 8.082, 11.08], [1.114, 9.777, 9.714], [9.384, 2.866, 5.64], [3.123, 1.641, 12.491], [2.387, 3.958, 11.535], [2.598, 6.25, 12.831], [5.701, 1.542, 8.298], [5.537, 2.341, 13.89], [2.318, 8.676, 9.614], [9.777, 0.232, 5.91], [4.548, 8.061, 12.7], [1.121, 2.605, 8.687], [2.925, 7.807, 12.601], [4.651, 5.591, 5.371], [5.046, 5.304, 8.525], [5.757, 1.38, 6.686], [9.997, 10.018, 9.841], [10.267, 6.33, 7.726], [9.421, 1.012, 10.133], [6.161, 8.542, 8.028], [0.676, 4.146, 8.531], [4.182, 2.196, 10.312], [8.3, 8.687, 6.359], [2.06, 7.514, 8.511], [2.782, 2.344, 6.295], [5.242, 0.084, 12.537], [6.246, 7.569, 5.585], [6.214, 5.723, 7.493], [9.351, 9.153, 11.083], [7.344, 5.117, 11.964], [8.82, 4.735, 11.464], [2.756, 3.814, 5.607], [6.211, 10.37, 6.211], [6.878, 2.025, 10.566], [10.495, 1.789, 7.846], [9.468, 9.701, 8.365], [2.093, 6.323, 6.202], [4.251, 1.66, 6.073], [3.795, 9.195, 9.143], [1.506, 2.071, 10.179], [7.196, 8.847, 12.797], [6.706, 8.83, 6.531], [8.045, 3.649, 6.227], [5.688, 9.071, 12.164], [0.338, 6.672, 14.908], [3.29, 5.213, 6.189], [9.604, 9.252, 13.752], [2.069, 8.698, 13.611], [4.816, 6.684, 9.391], [4.435, 1.218, 13.365], [5.645, 4.052, 9.343], [8.29, 0.696, 12.42], [9.879, 5.422, 12.539], [1.117, 7.121, 7.24], [8.375, 1.717, 11.143], [1.428, 1.684, 5.646], [7.371, 4.934, 5.399], [9.78, 4.975, 8.492], [2.798, 2.451, 11.109], [6.162, 5.963, 5.888], [6.855, 2.518, 6.25], [9.676, 9.382, 6.794], [8.59, 4.231, 7.667], [10.389, 1.69, 6.214], [5.159, 8.287, 9.263], [3.717, 4.89, 7.72], [0.492, 8.458, 6.549], [8.646, 9.59, 12.504], [9.214, 5.271, 9.984], [5.608, 2.456, 9.626], [3.144, 4.754, 12.734], [3.576, 9.107, 24.629], [0.579, 8.657, 14.945], [10.028, 8.88, 16.684], [3.629, 4.425, 17.026], [1.827, 2.706, 24.199], [1.828, 7.955, 24.197], [0.223, 4.35, 19.39], [7.079, 6.666, 24.566], [3.632, 5.381, 20.956], [3.576, 5.291, 23.099], [5.327, 7.954, 24.198], [5.695, 5.533, 14.928], [7.038, 5.419, 20.985], [2.105, 3.094, 19.434], [8.756, 5.253, 19.056], [0.081, 0.041, 23.098], [3.801, 7.925, 20.29], [6.917, 3.244, 17.21], [0.075, 3.857, 24.623], [5.326, 9.421, 22.809], [10.436, 9.482, 18.489], [5.289, 6.71, 20.543], [5.418, 1.335, 20.402], [0.038, 2.169, 17.146], [7.284, 2.155, 15.638], [5.444, 5.499, 18.897], [0.078, 6.667, 24.565], [3.578, 1.417, 24.571], [1.828, 4.17, 22.807], [3.578, 4.389, 19.043], [6.979, 4.077, 19.011], [8.83, 9.425, 22.805], [1.829, 1.444, 22.617], [8.83, 6.696, 22.611], [8.827, 2.704, 24.192], [0.078, 9.108, 24.623], [8.962, 1.589, 20.424], [7.074, 3.855, 24.618], [5.324, 1.442, 22.611], [7.078, 1.415, 24.562], [8.639, 6.674, 20.497], [2.048, 7.033, 20.472], [5.327, 6.693, 22.614], [0.083, 0.222, 20.945], [5.326, 2.705, 24.192], [8.827, 4.174, 22.804], [8.833, 1.445, 22.609], [0.077, 5.29, 23.097], [1.83, 6.692, 22.614], [7.078, 0.039, 23.096], [3.49, 0.683, 20.857], [3.577, 3.858, 24.625], [5.666, 0.101, 18.929], [7.076, 5.29, 23.097], [3.577, 0.04, 23.103], [0.054, 2.885, 20.867], [8.766, 0.283, 18.808], [3.821, 0.529, 14.707], [1.27, 8.456, 19.45], [9.423, 2.804, 18.693], [1.83, 9.419, 22.805], [8.829, 7.957, 24.194], [7.217, 0.212, 21.006], [3.577, 6.665, 24.569], [0.078, 1.416, 24.569], [5.325, 4.172, 22.803], [9.069, 8.314, 19.471], [7.078, 9.106, 24.622], [9.117, 1.622, 15.943], [1.884, 5.662, 19.028], [4.68, 4.699, 12.24], [6.857, 7.928, 20.466], [5.912, 8.838, 10.585], [6.954, 8.399, 17.58], [9.044, 3.129, 11.532], [0.057, 5.828, 20.902], [4.653, 6.384, 16.252], [7.27, 9.486, 19.277], [1.842, 9.832, 16.192], [5.154, 8.255, 15.513], [0.629, 4.131, 17.309], [1.889, 2.146, 16.084], [4.965, 2.982, 19.387], [0.231, 4.012, 14.78], [7.235, 2.655, 20.371], [7.784, 3.616, 14.342], [6.952, 8.895, 15.773], [6.176, 4.298, 13.374], [0.963, 0.836, 18.442], [3.073, 0.685, 16.427], [2.877, 6.48, 15.628], [1.646, 1.457, 20.49], [3.005, 4.017, 14.164], [9.514, 5.38, 14.424], [2.007, 4.516, 15.787], [6.545, 0.23, 15.82]]}, "structure_after_r2SCAN": {"cell_angstrom": [10.5, 10.5, 30.0], "elements": "O O O O O O O O O Si O O Si Si O Si Si Si O O O O O O O Si O O O O O Si O O O O O O O O O O Si Si Si O Si O O O Si O O O Si Si O O Si Si Si O Si O Si Si O O Si O Si Si O Hf O O Hf Hf Hf O O Hf Hf O O O O Hf O O O O Hf Hf Hf Hf Hf O O O O Hf Hf O O O Hf O Hf O O O Hf Hf O O Hf O O Hf O Hf O O O Hf Hf O O O O O O Hf O O O O O O O O O O O O O O Te Sn O O O O O O O O Te Sn O Te O Sn O Te Sn O", "tags": "011011101101010001010010001001110010000111001101111111010001000001001111211122121221111211221111112221122222122211212222221212211111221222121111111111111111111111111111", "positions_angstrom": [[2.528, 2.356, 7.913], [2.502, 8.021, 11.072], [1.121, 9.76, 9.739], [9.384, 2.866, 5.64], [3.125, 1.621, 12.478], [2.444, 3.965, 11.524], [2.709, 6.219, 12.88], [5.701, 1.542, 8.298], [5.585, 2.277, 13.844], [2.329, 8.661, 9.623], [9.777, 0.232, 5.91], [4.597, 8.064, 12.705], [1.121, 2.605, 8.687], [2.981, 7.778, 12.592], [4.651, 5.591, 5.371], [5.046, 5.304, 8.525], [5.757, 1.38, 6.686], [10.005, 10.023, 9.837], [10.267, 6.33, 7.726], [9.429, 1.019, 10.122], [6.161, 8.542, 8.028], [0.676, 4.146, 8.531], [4.191, 2.185, 10.308], [8.3, 8.687, 6.359], [2.06, 7.514, 8.511], [2.782, 2.344, 6.295], [5.252, 0.087, 12.42], [6.246, 7.569, 5.585], [6.214, 5.723, 7.493], [9.348, 9.168, 11.079], [7.411, 5.147, 12.046], [8.852, 4.746, 11.465], [2.756, 3.814, 5.607], [6.211, 10.37, 6.211], [6.888, 2.047, 10.553], [10.495, 1.789, 7.846], [9.468, 9.701, 8.365], [2.093, 6.323, 6.202], [4.251, 1.66, 6.073], [3.803, 9.192, 9.159], [1.505, 2.079, 10.184], [7.211, 8.869, 12.784], [6.706, 8.83, 6.531], [8.045, 3.649, 6.227], [5.715, 9.068, 12.122], [0.309, 6.737, 14.785], [3.29, 5.213, 6.189], [9.61, 9.325, 13.744], [2.115, 8.679, 13.581], [4.81, 6.68, 9.387], [4.467, 1.191, 13.3], [5.643, 4.054, 9.342], [8.283, 0.727, 12.409], [9.958, 5.388, 12.518], [1.117, 7.121, 7.24], [8.382, 1.735, 11.123], [1.428, 1.684, 5.646], [7.371, 4.934, 5.399], [9.78, 4.975, 8.492], [2.809, 2.448, 11.1], [6.162, 5.963, 5.888], [6.855, 2.518, 6.25], [9.676, 9.382, 6.794], [8.59, 4.231, 7.667], [10.389, 1.69, 6.214], [5.163, 8.276, 9.255], [3.717, 4.89, 7.72], [0.492, 8.458, 6.549], [8.65, 9.626, 12.49], [9.211, 5.283, 9.98], [5.612, 2.46, 9.619], [3.233, 4.719, 12.727], [3.807, 8.826, 24.572], [0.604, 8.677, 14.88], [10.172, 8.811, 16.672], [3.794, 4.159, 16.958], [2.058, 2.425, 24.142], [2.059, 7.674, 24.139], [0.432, 4.086, 19.346], [7.31, 6.385, 24.508], [3.867, 5.083, 20.897], [3.807, 5.01, 23.041], [5.558, 7.673, 24.14], [5.737, 5.513, 14.943], [7.28, 5.154, 20.933], [2.355, 2.822, 19.415], [8.98, 5.034, 18.984], [0.312, -0.24, 23.041], [4.025, 7.619, 20.205], [7.079, 2.978, 17.149], [0.306, 3.575, 24.565], [5.557, 9.14, 22.752], [10.666, 9.247, 18.492], [5.519, 6.418, 20.477], [5.637, 1.07, 20.345], [0.129, 1.89, 17.122], [7.407, 1.971, 15.526], [5.692, 5.211, 18.83], [0.309, 6.386, 24.508], [3.81, 1.135, 24.514], [2.059, 3.889, 22.75], [3.823, 4.101, 18.98], [7.232, 3.793, 18.948], [9.061, 9.144, 22.748], [2.061, 1.163, 22.56], [9.062, 6.415, 22.554], [9.058, 2.423, 24.134], [0.309, 8.827, 24.566], [9.158, 1.323, 20.38], [7.306, 3.574, 24.561], [5.555, 1.161, 22.554], [7.31, 1.134, 24.505], [8.864, 6.422, 20.434], [2.276, 6.731, 20.409], [5.558, 6.412, 22.556], [0.318, -0.067, 20.876], [5.557, 2.424, 24.135], [9.058, 3.892, 22.747], [9.064, 1.164, 22.552], [0.308, 5.009, 23.04], [2.061, 6.411, 22.556], [7.309, -0.242, 23.039], [3.711, 0.412, 20.805], [3.808, 3.576, 24.567], [5.881, -0.145, 18.862], [7.308, 5.009, 23.039], [3.808, -0.242, 23.045], [0.277, 2.603, 20.8], [8.98, 0.049, 18.754], [3.902, 0.438, 14.634], [1.476, 8.134, 19.39], [9.533, 2.582, 18.666], [2.061, 9.138, 22.748], [9.06, 7.676, 24.136], [7.442, -0.072, 20.942], [3.808, 6.384, 24.511], [0.309, 1.134, 24.511], [5.556, 3.89, 22.745], [9.276, 8.085, 19.436], [7.309, 8.825, 24.565], [9.244, 1.461, 15.843], [2.107, 5.364, 18.969], [4.768, 4.651, 12.229], [7.062, 7.651, 20.351], [5.954, 8.805, 10.559], [7.135, 8.198, 17.466], [9.057, 3.138, 11.509], [0.28, 5.549, 20.85], [4.648, 6.252, 16.292], [7.48, 9.227, 19.179], [2.002, 9.693, 16.162], [5.107, 8.155, 15.619], [0.766, 3.833, 17.286], [1.97, 1.957, 16.001], [5.199, 2.7, 19.316], [0.371, 4.033, 14.729], [7.441, 2.39, 20.348], [7.835, 3.519, 14.322], [6.946, 8.699, 15.678], [6.233, 4.253, 13.403], [1.152, 0.619, 18.412], [3.211, 0.546, 16.36], [2.862, 6.265, 15.705], [1.868, 1.186, 20.434], [3.135, 3.92, 14.128], [9.614, 5.349, 14.386], [2.133, 4.258, 15.778], [6.631, 0.039, 15.711]]}, "run_times": ["melt and quench of 2 cells with the learned potential PET-MAD, 64 runs (168 atoms): 2,907 to 5,144 s each on 4 vCPUs (AMD EPYC).", "r²SCAN relaxation, 128 runs (168 atoms): 144 to 926 s each on 16 vCPUs (AMD EPYC, Intel Xeon).", "HSE06 single point, 4 runs (168 atoms): 432 to 620 s each on 16 vCPUs (AMD EPYC)."]}